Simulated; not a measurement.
{"formula": "La2Ir3Al", "space_group": "R-3m", "property": "Mössbauer parameters", "of": {"nucleus": "193Ir"}, "method": {"name": "r²SCAN", "program": "dft", "known_error": "These runs use's own PAW data, which differ from the ground state's."}, "notes": ["Spin–orbit coupling is left out, which can move the gradients at and beside Ir. In our tests it moved some heavy elements' by next to nothing, and Bi's in Bi₂Se₃ by over half."], "values": {"sites": {"Ir": {"isomer_shift_mm_per_s": 0.7, "quadrupole_splitting_mm_per_s": 5.27, "Vzz_1e21_V_per_m2": 32.5, "asymmetry": 0.56, "Vzz_axis": "at 56° to its shortest bond (to Al)"}}}, "structure": {"cell": {"a": 5.746, "c": 12.072}, "sites": [["La", "6c", 0, 0, 0.3704], ["Ir", "9d", 0.5, 0, 0.5], ["Al", "3a", 0, 0, 0]], "relaxed_in": "r²SCAN", "starting_structure": "a calculated one from the Alexandria database"}, "ground_state": {"method": "r²SCAN", "program": "dft", "energy_above_hull_meV_per_atom": 13, "magnetic_order": "none"}, "notes_on_the_results": {"notes": ["The parameters are for atoms at rest. Velocities are for the γ ray of 73 keV. The splitting has the sign of eQVzz, for the ground level's tabulated quadrupole moment Q of +751 mb (Stone, IAEA, INDC(NDS)-0833, 2021).", "By Löwdin's projections in the DFT code, Ir's d orbitals hold 8.08 electrons, and dxy + dx²−y² − (dxz + dyz)/2 − dz² is −0.12, with z along the axis of Vzz. These counts move charge from anions to cations, so they compare only between sites with like neighbours, and to about 0.03 electron. A positive imbalance makes Vzz more positive, but uneven p orbitals, which aren't counted, often outweigh it.", "The isomer shift is against Ir metal, from the density at the nucleus by a straight line that is fitted to the measured shifts of 7 sites. So few sites make the known error itself unsure, and five of them are complex ions, which we calculated in salts of our own choice."]}, "run_times": {"this_property": ["r²SCAN single point with electric field gradients (6 atoms, 16×16×16 k-mesh): 1.8 min on 4 vCPUs (Intel Xeon).", "r²SCAN single point with electric field gradients on a coarser k-mesh as a check (6 atoms, 12×12×12 k-mesh): 38 s on 4 vCPUs (Intel Xeon).", "r²SCAN single point (6 atoms, 784 k-points): 15 s on 4 vCPUs (AMD EPYC).", "Together these used 11 vCPU-minutes."]}}